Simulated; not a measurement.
{"formula": "GaS", "space_group": "C2/m", "property": "spin–orbit splittings at the band edges", "method": {"name": "r²SCAN with spin–orbit coupling", "program": "dft", "known_error": "In our tests on 11 semiconductors with no atom heavier than tellurium, r²SCAN's split-off energies were typically 5% under the measured ones (in Carrier and Wei, arXiv:cond-mat/0403409), while its gaps are usually too narrow, and its spin splittings have had only one test against measurement (Sakano et al., arXiv:1205.3005)."}, "notes": ["The bands, and so the gap, were made self-consistent with spin–orbit coupling, with no atom moved.", "The crystal has an inversion, which with time reversal keeps every level twofold, so no band's spins are split.", "Coordinates of k are in the reciprocal axes of the conventional cell.", "The remaining notes are on the crystal's structure and ground state.", "The gap in r²SCAN+rVV10 is typically 20 to 30% too narrow, by our tests."], "structure": {"cell": {"a": 16.001, "b": 3.58, "c": 9.395, "beta": 103.98}, "sites": [["Ga", "4i", 0.0686, 0, 0.0905], ["Ga", "4i", 0.2503, 0, 0.7007], ["Ga", "4i", 0.3631, 0, 0.5715], ["S", "4i", 0.0473, 0, 0.3321], ["S", "4i", 0.3448, 0, 0.3185], ["S", "4i", 0.3417, 0, 0.936]], "relaxed_in": "r²SCAN+rVV10", "starting_structure": "a calculated one from the Alexandria database"}, "values": {"r²SCAN_gap_without_the_coupling_eV": 2.26, "r²SCAN_gap_with_the_coupling_eV": 2.25, "valence_top_at": "near k = (1.08, 0, −0.33)", "conduction_bottom_at": "zone-boundary point k = (1, 0, −0.5)", "valence_spin_splitting_meV": 0, "valence_spin_splitting_coefficient_α_eV_Å": 0, "conduction_spin_splitting_meV": 0, "conduction_spin_splitting_coefficient_α_eV_Å": 0}, "measured": ["Measured on GaS (β): band gap 2.5 eV (indirect).", "Measured on GaS (hexagonal, P63/mmc): band gap 2.59 eV (indirect).", "Measured on GaS (P63/mmc): band gap 2.55 eV (derivative of transmittance and reflectance spectra)."], "ground_state": {"method": "r²SCAN+rVV10", "program": "dft", "energy_above_hull_meV_per_atom": 36, "magnetic_order": "none"}, "notes_on_the_results": {"notes": ["Without the coupling, neither edge is a threefold level that lies clear of the other bands, so no split-off energy is given.", "The remaining notes are on the crystal's structure and ground state.", "The crystal lies 36 meV per atom above another structure of this formula, a measured one (COD 9008966) in space group P6_3/mmc."]}, "run_times": {"this_property": ["r²SCAN single point, 2 runs (12 atoms): 12 s (60 k-points) and 17 s (180 k-points) on 4 vCPUs (AMD EPYC).", "r²SCAN single point with band energies (12 atoms, 60 k-points, bands at 90 k-points): 8 s on 16 vCPUs (AMD EPYC).", "r²SCAN single point with band energies, 2 runs (12 atoms, 60 k-points): 11 s (bands at 11 k-points) and 12 s (bands at 18 k-points) on 4 vCPUs (AMD EPYC).", "r²SCAN+SOC single point with band energies (12 atoms, 60 k-points, with a search for the band edges over many further k-points): 14 s on 16 vCPUs (AMD EPYC).", "Together these used 9.3 vCPU-minutes."]}}